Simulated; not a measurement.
{"formula": "Cs2UCl4F2", "space_group": "P-1", "property": "electric field gradients and quadrupole couplings", "method": {"name": "r²SCAN+U (U = 1 eV on uranium)", "program": "dft", "known_error": "In our tests on 74 crystals, none a known magnet or with a U, 83 quadrupole couplings lay typically 10% from the measured ones, but small ones can be far off, and in four salts with nearly degenerate d orbitals Fe's Mössbauer splittings were mostly 1.6 to 3 times too large."}, "notes": ["The gradients are for atoms at rest. Vzz is the tensor's principal value of largest size. A coupling is the size of eQVzz/h, for the isotope's tabulated quadrupole moment Q (Stone, IAEA, INDC(NDS)-0833, 2021). A site's number counts its element's sites in the structure's order.", "Spin–orbit coupling is left out, which can move the gradients at and beside U. In our tests it moved some heavy elements' by next to nothing, and Bi's in Bi₂Se₃ by over half.", "The gradients are those of the magnetic state, whose order, uneven filling of the orbitals or slight distortion can give a site a gradient or an asymmetry that the structure's symmetry forbids. Where it makes a site's atoms differ, the largest is given. An NQR line leaves out the hyperfine field of that order, which would split it.", "The remaining notes are on the crystal's structure and ground state.", "The ground state's moments on uranium are the spins alone, without the orbital moments that spin–orbit coupling brings. The real moments on uranium, and their order, may be quite different, or they may vanish.", "In our tests on UO₂, CeO₂ and CeF₃, the gap in r²SCAN+U was about 1 to 3 eV too narrow (against the measured gaps in Chen and Kaltsoyannis, J. Phys. Chem. C 126, 11426, 2022; Lukens et al., Chemical Science, 2023; and Itoh et al., Journal of Luminescence, 2009).", "With spin–orbit coupling a gap in r²SCAN+U is usually too narrow, so it needn't be nearer the real one than the gap without.", "r²SCAN+U can choose the wrong magnetic order, or give one to a crystal that really has none."], "caution": "The crystal's structure or ground state is in some doubt; see the notes after the results.", "values": {"sites": {"Cs": {"Vzz_1e21_V_per_m2": 3.45, "asymmetry": 0.45, "isotope": "133Cs", "quadrupole_coupling_size_MHz": 0.286, "highest_NQR_line_MHz": 0.06}, "U": {"Vzz_1e21_V_per_m2": null}, "Cl1": {"Vzz_1e21_V_per_m2": 3.95, "asymmetry": 0.71, "Vzz_axis": "towards a neighbouring U", "isotope": "35Cl", "quadrupole_coupling_size_MHz": 7.81, "highest_NQR_line_MHz": 4.22}, "Cl2": {"Vzz_1e21_V_per_m2": 4.02, "asymmetry": 0.53, "Vzz_axis": "towards a neighbouring U", "isotope": "35Cl", "quadrupole_coupling_size_MHz": 7.94, "highest_NQR_line_MHz": 4.15}, "F": {"Vzz_1e21_V_per_m2": 2.28, "asymmetry": 0.43}}}, "structure": {"cell": {"a": 5.884, "b": 7.204, "c": 7.21, "alpha": 65.5, "beta": 82.41, "gamma": 81.15}, "sites": [["Cs", "2i", 0.321, 0.345, 0.3242], ["U", "1a", 0, 0, 0], ["Cl", "2i", 0.1982, 0.8562, 0.3562], ["Cl", "2i", 0.2111, 0.3453, 0.8438], ["F", "2i", 0.2676, 0.8376, 0.8892]], "relaxed_in": "r²SCAN+U (U = 1 eV on uranium)", "starting_structure": "a calculated one, made by putting other elements into a structure from the Materials Project or the Crystallography Open Database and relaxing it with the learned potential PET-OMat"}, "ground_state": {"method": "r²SCAN+U", "program": "dft", "energy_above_hull_meV_per_atom": 10, "magnetic_order": "ferromagnetic", "kind_of_order_is_decided_in_this_method": false}, "notes_on_the_results": {"notes": ["In 10²¹ V/m², Vzz comes out as −30.1 (asymmetry 0.22) at U. That isn't given as a value, since the f shell may be partly filled, and this calculation can't be relied on for which of its orbitals are filled.", "By Löwdin's projections, Cl1's p orbital along the axis of Vzz holds 1.74 electrons, and the two across it 1.83 each on average; Cl2's p orbital along the axis of Vzz holds 1.74 electrons, and the two across it 1.83 each on average. These counts move charge from anions to cations, so they compare only between sites with like neighbours, and to about 0.03 electron. In our tests an imbalance of under 0.2 electron followed the gradient poorly.", "The remaining notes are on the crystal's structure and ground state.", "The crystal's relaxation began in space group C2/m with 9 atoms in the primitive cell, and didn't keep that symmetry.", "The magnetic order is undecided, since the lowest states are too close to rank with confidence.", "The electrons with a U may settle in several states, and this is the lowest that a search found in this cell. An order of f orbitals can distort a crystal far more here than it really does."]}, "run_times": {"this_property": ["r²SCAN+U single point with electric field gradients (9 atoms, 168 k-points, spin-polarised): 31 s on 16 vCPUs (Intel Xeon).", "r²SCAN+U single point (9 atoms, 168 k-points, spin-polarised): 51 s on 16 vCPUs (Intel Xeon).", "Together these used 22 vCPU-minutes."]}}